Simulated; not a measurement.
{"formula": "La2ZnO4", "space_group": "Pnma", "property": "vacancy", "of": {"defect": "O vacancy", "site": ["O", "4c", 0.2535, 0.25, 0.0368], "charge": 0}, "method": {"name": "r²SCAN supercell, relaxed in a fixed cell", "program": "dft", "known_error": "In 25 pure metals the vacancy's energy was 0.3 eV from the measured one on average and up to 1.1 eV off, and O's in twelve oxides 0.8 eV and up to 1.9; no alloy or metallic compound was checked, and of magnetic compounds only two oxides, whose O vacancies were 0.3 and 0.9 eV too high."}, "notes": ["It is in a supercell of 84 atoms that repeats every 11.0 Å.", "In the compound the chemical potential of O is at most its element's, and wherever it is lower, the vacancy costs less by as much.", "Only the neutral defect was calculated, though in a crystal with a gap a charged one may cost less.", "An element's sites are numbered in the order in which the structure lists them.", "The remaining notes are on the crystal's structure and ground state.", "The gap in r²SCAN is typically 20 to 30% too narrow, by our tests."], "values": {"formation_energy_with_its_atom_put_in_its_element_eV": 4.51, "the_same_with_no_atom_moved_eV": 5.03, "element_as": "O₂ molecules", "change_of_net_moment_muB": 0.0}, "structure": {"cell": {"a": 11.389, "b": 3.835, "c": 11.044}, "sites": [["La", "4c", 0.0972, 0.25, 0.1935], ["La", "4c", 0.113, 0.25, 0.5931], ["Zn", "4c", 0.1896, 0.25, 0.8838], ["O", "4c", 0.0177, 0.25, 0.3932], ["O", "4c", 0.0339, 0.25, 0.8268], ["O", "4c", 0.2535, 0.25, 0.0368], ["O", "4c", 0.2799, 0.25, 0.7403]], "relaxed_in": "r²SCAN", "starting_structure": "a calculated one from the Materials Project"}, "ground_state": {"method": "r²SCAN", "program": "dft", "energy_above_hull_meV_per_atom": 37, "magnetic_order": "none"}, "notes_on_the_results": {"notes": ["Of the sites that DFT relaxed, the cheapest is O3.", "Relaxing moves the nearest atom, Zn, by 0.17 Å inwards.", "The crystal's gap in r²SCAN is 3.29 eV, and the vacancy leaves 2.0 electrons in it, about 1.6 eV above the valence band.", "A learned potential (PET-OMat) gave DFT its first guesses, and found no other low minimum by pushing the atoms around this vacancy. Also relaxed: O2, 0.07 eV higher (its largest move is Zn's 0.35 Å and its highest filled level lies about 1.5 eV above the valence band); O4, 0.26 eV higher (its largest move is Zn's 0.42 Å and its highest filled level lies about 1.8 eV above the valence band); O1, 1.29 eV higher (its largest move is Zn's 0.68 Å, its shortest new contact is Zn–Zn at 2.48 Å and its highest filled level lies about 1.9 eV above the valence band)."]}, "run_times": {"this_property": ["The learned potential PET-OMat, relaxations of a supercell with a vacancy (83 atoms, 4 defect positions): 50 s on 16 vCPUs (Intel Xeon).", "r²SCAN relaxation in a fixed cell, 6 runs (4 k-points): from 30 s (84 atoms, 5 steps) to 65 s (83 atoms, 10 steps) on 16 vCPUs (Intel Xeon), summing to 4.1 min.", "r²SCAN single point, 12 runs (83 atoms): from 33 s (4 k-points, spin-polarised) to 69 s (3×3×3 k-mesh) on 16 vCPUs, summing to 8.8 min.", "r²SCAN single point, 9 runs: from 17 s (28 atoms, 12 k-points) to 2.8 min (83 atoms, 4 k-points, spin-polarised) on 4 vCPUs, summing to 12 min.", "r²SCAN single point, 2 runs (83 atoms, 4 k-points, spin-polarised): 35 to 36 s each on 16 vCPUs (AMD EPYC).", "r²SCAN single point (83 atoms, 4 k-points, spin-polarised): 4 s on one H100 GPU.", "r²SCAN relaxation in a fixed cell, 2 runs (83 atoms, 4 k-points, 8 steps): 51 to 55 s each on 16 vCPUs (AMD EPYC).", "r²SCAN relaxation in a fixed cell (83 atoms, 4 k-points, 14 steps): 6 s on one H100 GPU.", "Together these used 5.2 vCPU-hours and 10 s of an H100.", "Its runs, timed or not, include those on the perfect crystal, but not any shared ones behind its element's energy."]}}